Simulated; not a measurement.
{"material": "amorphous SiO₂/largely crystalline HfO₂ with an oxide layer of 75% Sn and 25% Tm", "family": "dipole layers between amorphous silica and largely crystalline hafnia", "design": {"dopant": "Sn", "codopant": "Tm", "share": 25}, "added_cations_1e14_per_cm2": {"Sn": 5.44, "Tm": 1.81}, "method": "Learned potentials made this structure. NEP89 quenched the two films, and PET-MAD relaxed them, and then, with every mass set to 25 u, melted the middle of the stack at 5000 K, held it at 3200 K for 4.5 ps, cooled it to 1400 K in 9 ps and then to 100 K, and relaxed it. r²SCAN in our DFT code at 500 eV (PAW, Γ point, dipole correction) then relaxed it for up to 12 steps, towards 0.12 eV/Å. Atoms tagged 0 stayed where the potentials put them, and those tagged 2 moved as one body. The undoped stacks' and crystalline oxides' values were calculated beforehand in our DFT code, with the same PAW files. A threshold shift is the vacuum step of a blank, which is the same stack with a layer of HfO₂, less this stack's. The learned potential is poor for open 4f shells, so it melted Lu in place of Tm, and only the DFT relaxation tells the two apart. There Tm is trivalent, with its 4f electrons held in the core, so their levels are left out of the gap.", "check_against_measurements": "This method missed its check: for six elements, differences between mean shifts were 0.32 V off, where 0.25 was allowed and predicting no change gives 0.44. That supports a large change's direction, and not its size. The other quantities are unchecked. No measured shift was compared for Sn. No measured shift was compared for Tm.", "limits": "There is no silicon channel, gate metal or fixed charge, and the layer was put at the interface by hand. The potentials have no explicit long-range electrostatics. PET-MAD's energies favour large dipoles more than r²SCAN's do, so it probably exaggerates differences between layers. The slab's free faces can set its gap. The melt's height is fixed by an assumed volume for each oxide, which the added thickness mostly repeats.", "note": "This is one small glass. Its step scatters from glass to glass by 0.6 to 1.2 V, depending on the layer, so only the mean of many is a prediction. A state's shares are as our DFT code divides it among the atoms, and another division would give other shares.", "caution": "Some of these results are doubtful; see the notes after them.", "zero_of_the_shifts": "The blank only adds HfO₂ to HfO₂, which should shift nothing, yet its vacuum step lies 0.26 ± 0.05 V from that of the stack with no layer, for an unknown cause. So the zero of these shifts is unsure by about that much, and those from the blank were mostly more negative than the measured ones. This layer's mean shift is negative from the blank and positive from the stack with no layer, so the calculation doesn't show which way it moves a threshold.", "threshold_shift_of_all_cells_V": {"mean": -0.07, "standard_error": 0.075, "cells": 117, "mean_from_the_stack_with_no_layer": 0.19}, "r2SCAN": {"vacuum_step_hafnia_less_silica_eV": -2.263, "slab_gap_eV": 2.954, "highest_filled_state_shares": {"O": 0.95, "Si": 0.02, "Hf": 0.0, "Sn": 0.01, "Tm": 0.01}, "lowest_empty_state_shares": {"O": 0.57, "Si": 0.02, "Hf": 0.05, "Sn": 0.36, "Tm": 0.0}, "threshold_shift_V": 0.636, "largest_force_left_eV_per_angstrom": 0.076, "dopants": {"Sn": {"effective_coordination_number": 4.87, "oxygen_bond_angstrom": 2.012, "share_of_its_oxygens_on_Si": 0.5, "share_of_its_oxygens_on_Hf": 0.5}, "Tm": {"effective_coordination_number": 6.04, "oxygen_bond_angstrom": 2.261, "share_of_its_oxygens_on_Si": 0.38, "share_of_its_oxygens_on_Hf": 0.85}}, "Si_O_Si_bridges": 38, "oxygens_on_one_Si": 20, "O_O_bonds": 0}, "structure_from_the_learned_potentials": {"cell_angstrom": [10.5, 10.5, 29.0], "elements": "O O O Si O Si Si Si O O O O O O Si O Si Si O O O O O O Si O Si O O Si Si Si O Si O O O Si Si O O O O O O O O Si O O O Si O Si O O O O O O Si O Si O Si O Si O Si O Si O O O O O O O Hf O O O O O O Hf Hf Hf O Hf O Hf O O Hf O O O O O O O O O O Hf O O Hf O O O O Hf O Hf Hf O O O O Hf O Hf O O Hf O O O Hf Hf O O Hf Hf Hf Hf O Hf Hf O O Hf Sn O Sn O O O O O Sn O O Tm Sn O Tm O O O Sn O O O Sn", "tags": "10100011111111100111100011000101010111110011101110101110000000100111000011211211212212221111122212121121122211221111222221211221111121222221222111111111111111111111111", "positions_angstrom": [[6.828, 7.639, 11.105], [4.009, 0.845, 5.697], [0.294, 1.174, 12.104], [4.506, 9.771, 5.812], [3.148, 3.468, 6.165], [2.521, 4.906, 6.761], [3.672, 4.992, 9.723], [8.462, 3.022, 9.05], [5.494, 5.509, 14.826], [1.634, 10.126, 14.622], [10.36, 6.299, 12.21], [4.105, 10.106, 15.93], [2.477, 5.557, 10.612], [5.641, 3.605, 12.924], [7.374, 9.113, 10.626], [4.399, 2.02, 8.057], [7.486, 9.611, 6.004], [5.263, 2.558, 9.368], [4.956, 7.561, 16.44], [6.728, 9.356, 14.202], [6.126, 9.754, 9.763], [7.993, 0.663, 5.862], [10.472, 0.589, 6.247], [8.596, 8.468, 5.589], [5.472, 3.86, 14.502], [0.468, 8.119, 10.324], [9.773, 7.464, 6.145], [3.448, 8.718, 5.101], [9.188, 4.302, 8.275], [7.288, 0.069, 13.3], [3.411, 1.947, 6.76], [6.864, 2.438, 16.723], [0.634, 7.739, 5.256], [10.098, 2.681, 11.863], [2.069, 1.305, 7.418], [4.235, 7.985, 11.077], [3.035, 9.962, 12.278], [2.494, 9.734, 16.012], [0.37, 7.811, 11.922], [9.104, 2.8, 10.531], [2.666, 6.396, 6.053], [0.243, 10.16, 8.643], [4.078, 7.863, 13.751], [5.582, 1.748, 10.761], [4.059, 3.464, 9.97], [9.349, 5.873, 6.072], [4.217, 3.128, 15.164], [3.378, 8.408, 12.386], [5.066, 5.627, 10.318], [8.902, 1.745, 8.141], [8.661, 8.909, 9.699], [9.834, 4.478, 6.786], [6.792, 3.105, 8.989], [5.185, 2.125, 12.293], [0.968, 3.548, 11.682], [1.863, 9.152, 6.941], [10.144, 7.732, 7.722], [6.03, 9.548, 5.231], [9.42, 3.087, 5.981], [0.948, 4.583, 6.935], [9.185, 1.55, 6.54], [3.348, 5.159, 8.118], [5.448, 7.169, 10.369], [7.209, 9.273, 7.567], [2.166, 7.961, 5.827], [10.167, 8.928, 12.819], [10.128, 8.71, 9.068], [7.7, 10.101, 11.824], [1.078, 0.036, 7.303], [4.611, 9.432, 7.41], [5.838, 8.989, 8.365], [5.655, 7.423, 8.753], [0.32, 4.341, 20.157], [0.147, 6.183, 18.282], [1.576, 4.319, 23.846], [8.268, 9.714, 17.94], [0.139, 9.304, 18.405], [4.015, 0.81, 23.896], [9.759, 0.637, 18.153], [7.438, 7.956, 16.467], [1.611, 2.572, 21.89], [8.169, 4.258, 19.55], [1.575, 0.819, 23.843], [6.828, 7.813, 23.847], [0.855, 7.811, 20.346], [5.453, 4.313, 22.373], [0.204, 4.316, 22.371], [8.121, 6.062, 23.471], [0.2, 2.494, 18.366], [9.766, 4.319, 18.071], [5.751, 0.846, 20.16], [1.511, 5.997, 19.795], [6.794, 3.456, 15.442], [4.018, 4.312, 23.897], [5.452, 0.811, 22.374], [9.265, 0.815, 23.899], [5.875, 2.906, 17.993], [1.613, 9.564, 21.889], [0.364, 0.784, 20.216], [9.268, 4.314, 23.896], [8.377, 5.686, 17.219], [3.302, 9.125, 18.946], [9.584, 2.567, 22.081], [2.374, 5.228, 14.219], [8.414, 2.628, 17.191], [8.119, 9.562, 23.472], [9.589, 9.567, 22.083], [4.336, 2.562, 22.083], [7.119, 9.672, 19.629], [2.826, 4.198, 19.958], [6.863, 6.064, 21.888], [9.587, 6.064, 22.078], [5.826, 5.892, 18.193], [4.171, 4.434, 18.526], [8.171, 7.655, 19.481], [6.064, 9.485, 16.027], [8.118, 2.564, 23.474], [4.337, 9.561, 22.081], [6.864, 9.558, 21.89], [6.827, 4.316, 23.844], [1.577, 7.813, 23.84], [6.939, 2.56, 19.83], [1.614, 6.061, 21.884], [9.311, 7.842, 17.593], [5.722, 7.747, 20.211], [4.338, 6.062, 22.081], [0.202, 0.817, 22.373], [6.442, 0.936, 16.407], [3.351, 6.336, 19.026], [6.097, 1.153, 13.232], [1.597, 9.663, 19.76], [1.673, 2.525, 19.734], [9.269, 7.812, 23.893], [2.876, 0.964, 19.828], [0.204, 7.813, 22.369], [5.456, 7.811, 22.374], [2.868, 6.061, 23.469], [2.867, 2.563, 23.472], [4.017, 7.811, 23.897], [7.129, 5.999, 19.825], [2.869, 9.56, 23.471], [6.861, 2.562, 21.891], [6.824, 0.812, 23.844], [2.34, 3.604, 15.815], [10.068, 9.721, 14.644], [1.436, 2.321, 14.539], [2.052, 1.034, 13.022], [2.085, 0.191, 17.258], [10.026, 0.63, 16.163], [0.333, 4.035, 16.3], [1.956, 7.558, 12.402], [8.22, 1.029, 19.599], [1.551, 5.279, 12.319], [5.707, 9.495, 18.18], [8.642, 0.575, 14.07], [9.765, 2.519, 15.081], [6.653, 6.177, 16.315], [5.612, 4.291, 20.226], [4.038, 0.673, 18.11], [9.313, 3.151, 13.178], [3.608, 2.109, 12.568], [2.326, 8.119, 16.179], [3.427, 6.726, 15.24], [3.008, 2.852, 17.768], [9.995, 8.182, 15.808], [3.361, 5.238, 16.686], [4.601, 7.763, 18.501]]}, "structure_after_r2SCAN": {"cell_angstrom": [10.5, 10.5, 29.0], "elements": "O O O Si O Si Si Si O O O O O O Si O Si Si O O O O O O Si O Si O O Si Si Si O Si O O O Si Si O O O O O O O O Si O O O Si O Si O O O O O O Si O Si O Si O Si O Si O Si O O O O O O O Hf O O O O O O Hf Hf Hf O Hf O Hf O O Hf O O O O O O O O O O Hf O O Hf O O O O Hf O Hf Hf O O O O Hf O Hf O O Hf O O O Hf Hf O O Hf Hf Hf Hf O Hf Hf O O Hf Sn O Sn O O O O O Sn O O Tm Sn O Tm O O O Sn O O O Sn", "tags": "10100011111111100111100011000101010111110011101110101110000000100111000011211211212212221111122212121121122211221111222221211221111121222221222111111111111111111111111", "positions_angstrom": [[6.774, 7.651, 11.119], [4.009, 0.845, 5.697], [0.081, 1.053, 12.036], [4.506, 9.771, 5.812], [3.148, 3.468, 6.165], [2.521, 4.906, 6.761], [3.667, 4.975, 9.712], [8.418, 3.03, 9.004], [5.211, 5.366, 14.614], [1.419, 9.978, 14.516], [10.218, 6.195, 12.014], [3.809, 9.98, 15.832], [2.429, 5.478, 10.579], [5.421, 3.493, 12.736], [7.362, 9.093, 10.598], [4.399, 2.02, 8.057], [7.486, 9.611, 6.004], [5.257, 2.553, 9.328], [4.692, 7.389, 16.24], [6.546, 9.229, 13.981], [6.111, 9.743, 9.756], [7.993, 0.663, 5.862], [10.472, 0.589, 6.247], [8.596, 8.468, 5.589], [5.207, 3.726, 14.305], [0.495, 8.079, 10.253], [9.773, 7.464, 6.145], [3.448, 8.718, 5.101], [9.188, 4.302, 8.275], [7.098, 0.014, 13.184], [3.411, 1.947, 6.76], [6.574, 2.241, 16.478], [0.634, 7.739, 5.256], [9.962, 2.583, 11.783], [2.069, 1.305, 7.418], [4.152, 7.956, 11.032], [2.813, 9.848, 12.164], [2.217, 9.561, 15.919], [0.266, 7.71, 11.813], [8.983, 2.771, 10.49], [2.666, 6.396, 6.053], [0.243, 10.16, 8.643], [3.918, 7.814, 13.695], [5.523, 1.645, 10.655], [4.08, 3.46, 9.973], [9.349, 5.873, 6.072], [3.963, 2.983, 14.959], [3.228, 8.317, 12.304], [5.032, 5.631, 10.329], [8.902, 1.745, 8.141], [8.658, 8.858, 9.698], [9.834, 4.478, 6.786], [6.76, 3.124, 8.939], [4.993, 2.003, 12.139], [0.877, 3.38, 11.594], [1.863, 9.152, 6.941], [10.144, 7.732, 7.722], [6.03, 9.548, 5.231], [9.42, 3.087, 5.981], [0.948, 4.583, 6.935], [9.185, 1.55, 6.54], [3.348, 5.159, 8.118], [5.41, 7.172, 10.361], [7.209, 9.273, 7.567], [2.166, 7.961, 5.827], [9.998, 8.811, 12.67], [10.123, 8.709, 9.045], [7.659, 10.151, 11.738], [1.078, 0.036, 7.303], [4.611, 9.432, 7.41], [5.838, 8.989, 8.365], [5.655, 7.423, 8.753], [0.031, 4.171, 19.866], [-0.127, 6.018, 18.012], [1.275, 4.126, 23.551], [7.984, 9.543, 17.663], [-0.189, 9.072, 18.163], [3.714, 0.617, 23.6], [9.481, 0.438, 17.953], [7.162, 7.764, 16.198], [1.31, 2.379, 21.594], [7.884, 4.062, 19.311], [1.274, 0.626, 23.547], [6.526, 7.62, 23.551], [0.589, 7.628, 20.063], [5.151, 4.12, 22.077], [-0.097, 4.123, 22.075], [7.82, 5.869, 23.175], [-0.103, 2.312, 18.113], [9.5, 4.152, 17.857], [5.438, 0.665, 19.846], [1.238, 5.833, 19.511], [6.524, 3.322, 15.25], [3.716, 4.119, 23.601], [5.151, 0.618, 22.078], [8.964, 0.622, 23.603], [5.569, 2.668, 17.746], [1.312, 9.371, 21.593], [0.076, 0.583, 19.914], [8.967, 4.121, 23.601], [8.105, 5.499, 16.983], [3.145, 8.954, 18.895], [9.283, 2.374, 21.785], [2.142, 5.098, 14.066], [8.115, 2.421, 16.985], [7.818, 9.369, 23.176], [9.288, 9.374, 21.787], [4.035, 2.369, 21.788], [6.861, 9.454, 19.356], [2.534, 4.026, 19.707], [6.561, 5.872, 21.592], [9.286, 5.871, 21.782], [5.56, 5.684, 17.928], [3.903, 4.249, 18.3], [7.896, 7.47, 19.219], [5.766, 9.294, 15.763], [7.816, 2.371, 23.178], [4.036, 9.368, 21.785], [6.562, 9.365, 21.594], [6.526, 4.123, 23.548], [1.276, 7.62, 23.545], [6.686, 2.362, 19.547], [1.312, 5.868, 21.589], [9.036, 7.649, 17.316], [5.462, 7.534, 19.936], [4.036, 5.869, 21.785], [-0.1, 0.624, 22.078], [6.175, 0.741, 16.14], [3.092, 6.161, 18.8], [5.864, 1.046, 13.136], [1.333, 9.477, 19.439], [1.404, 2.342, 19.446], [8.968, 7.619, 23.598], [2.588, 0.799, 19.65], [-0.097, 7.62, 22.073], [5.154, 7.618, 22.078], [2.567, 5.868, 23.173], [2.566, 2.37, 23.176], [3.716, 7.618, 23.602], [6.857, 5.81, 19.548], [2.568, 9.367, 23.175], [6.56, 2.369, 21.595], [6.523, 0.62, 23.548], [2.095, 3.464, 15.642], [9.855, 9.601, 14.471], [1.233, 2.15, 14.403], [1.862, 0.912, 12.895], [1.802, -0.096, 17.252], [9.862, 0.455, 15.998], [0.108, 3.898, 16.121], [1.823, 7.433, 12.37], [7.932, 0.81, 19.398], [1.376, 5.147, 12.172], [5.463, 9.291, 17.92], [8.419, 0.512, 14.004], [9.537, 2.358, 14.946], [6.395, 5.989, 16.078], [5.329, 4.096, 19.95], [3.862, 0.493, 18.007], [9.189, 3.113, 13.078], [3.41, 1.957, 12.359], [2.072, 7.942, 16.073], [3.16, 6.59, 15.07], [2.745, 2.656, 17.549], [9.727, 8.004, 15.544], [3.115, 5.085, 16.497], [4.324, 7.579, 18.256]]}, "notes_on_the_results": {"known_limit": "Where our DFT code holds a lanthanide's 4f shell in the core, it uses pslibrary's PAW files with an added f projector. That projector was set by agreement with VASP, so a repeat in VASP isn't wholly independent. "}, "run_times": ["melt and quench of 2 cells with the learned potential PET-MAD, 64 runs (167 atoms): 2,134 to 5,450 s each on 4 vCPUs (AMD EPYC, Intel Xeon).", "r²SCAN relaxation in our DFT code, 127 runs (167 atoms): 148 to 1,973 s each on 16 vCPUs (AMD EPYC, Intel Xeon).", "HSE06 single point in our DFT code, 4 runs (167 atoms): 492 to 807 s each on 16 vCPUs (AMD EPYC)."]}